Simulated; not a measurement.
{"formula": "PmInSnBr6", "space_group": "P-31c", "property": "relaxed structure and formation energy", "method": {"name": "r²SCAN+rVV10", "program": "our DFT code"}, "notes": ["A learned potential took the relaxation's first steps, and DFT finished it. No distortion of lower symmetry was looked for, except any that an order of spins or orbitals brings, so the crystal may be unstable against one.", "The values with spin–orbit coupling rest on a further run, with no atom moved. All the others leave it out.", "The hull is built from a list of measured and predicted phases of these elements, in the same method. Most of those were relaxed by a learned potential and then loosely by DFT, which in a few left the potential's cell as it was.", "The density takes Pm's mass number as 145.", "Our list of phases has no other structure of this formula, so none was compared.", "Pm is calculated as trivalent, with its 4f electrons held in the core, so their moment and levels are left out. Its PAW file is pslibrary's, regenerated with an added f projector that was set by agreement with VASP.", "Holding 4f in the core leaves false steps in formation energy from one lanthanide to the next. The energy above the hull mostly cancels these steps. A frozen 4f shell overstates the lanthanides' contraction. In our r²SCAN tests against measured cells, insulators' volumes were typically 2% too large with Pr or Nd and 1 to 2% too small with Dy to Tm, against 0.5% too large with Y, La or Lu.", "Promethium has no stable isotope, so this crystal is radioactive.", "The gap in r²SCAN+rVV10 is usually too narrow, but the 4f levels that are left out, above all Pr's and Tb's, can really lie inside a wide gap, and make the real one narrower still.", "Its values with spin–orbit coupling are our DFT code's without it, plus the changes that VASP finds in r²SCAN, since our DFT code can't add it with our PAW files that hold 4f electrons in the core."], "structure": {"cell": {"a": 7.546, "c": 13.448}, "sites": [["Pm", "2c", "1/3", "2/3", 0.25], ["In", "2b", 0, 0, 0], ["Sn", "2d", "2/3", "1/3", 0.25], ["Br", "12i", 0.0089, 0.3689, 0.1271]], "relaxed_in": "r²SCAN+rVV10", "before_relaxation": {"source": "a calculated one from the Alexandria database", "space_group": "P-31c", "cell": {"a": 7.637, "c": 14.187}, "sites": [["Pm", "2c", "1/3", "2/3", 0.25], ["In", "2b", 0, 0, 0], ["Sn", "2d", "2/3", "1/3", 0.25], ["Br", "12i", 0.0108, 0.3687, 0.1333]]}}, "values": {"formation_energy_eV_per_atom": -1.352, "energy_above_hull_meV_per_atom": 61, "band_gap_eV": 2.85, "gap_is_direct": false, "least_direct_gap_eV": 2.98, "density_g_per_cm3": 4.3, "volume_Å3_per_atom": 36.85, "magnetic_order_without_4f_moments": "none", "formation_energy_with_spin_orbit_eV_per_atom": -1.343, "band_gap_with_spin_orbit_eV": 2.78, "least_direct_gap_with_spin_orbit_eV": 2.84, "dimensions_of_bonding": 3, "is_polar": false, "nearest_neighbours_Å": {"Pm–Br": 2.88, "Sn–Br": 2.96, "In–Br": 3.24}, "neighbours": {"Pm": "6 Br at 2.88 Å [PmBr₆ octahedron, angles 85 to 95°]", "In": "6 Br at 3.24 Å [InBr₆ octahedron, angles 85 to 95°]", "Sn": "6 Br at 2.96 Å [SnBr₆ octahedron, angles 82 to 95°]", "Br": "1 Pm at 2.88 Å, 1 Sn at 2.96 Å and 1 In at 3.24 Å"}, "lowest_mixture_of_other_formulas": [{"formula": "InBr3", "space_group": "C2/m", "share_of_atoms": 0.444, "formation_energy_eV_per_atom": -1.007, "structure_is_from": "the Materials Project"}, {"formula": "PmBr3", "space_group": "Cmcm", "share_of_atoms": 0.444, "formation_energy_eV_per_atom": -2.172, "structure_is_by_analogy": true}, {"formula": "Sn", "share_of_atoms": 0.111}], "energy_above_that_mixture_meV_per_atom": 61}, "notes_on_the_results": {"notes": ["Through its 6 Br, Pm shares edges with 3 Sn, and corners with 6 In. Through its 6 Br, In shares corners with 6 Pm and 6 Sn. Through its 6 Br, Sn shares edges with 3 Pm, and corners with 6 In.", "The formation energy is relative to double hcp Pm, fcc In, grey Sn and solid Br₂.", "No moments survive from a start with parallel spins.", "The band gap is indirect, from Γ to a point near k = (0.36, 0.27, 0.11). The least direct gap lies at Γ. Here k is in the reciprocal axes of the conventional cell.", "In VASP's r²SCAN, the gap with spin–orbit coupling is 2.83 eV, against 2.90 eV without it."], "on_the_method": {"known_error": "On compounds with a large volume per atom in our tests, it missed measured formation enthalpies by 0.06 eV per atom and volumes by 1.7% on average. Its competing phases and elements may have used any of our builds. Put on one zero, their energies agreed within 0.13 meV per atom in nine of ten, but about one magnetic run in fifty ended in another state."}}, "run_times": {"relaxation_and_ground_state": ["The learned potential PET-OMat, first guess at the structure, which DFT may not use (18 atoms): 11 s on 4 vCPUs (Intel Xeon).", "Our DFT code, r²SCAN+rVV10 single point (18 atoms, 18 k-points, spin-polarised): 35 s on 4 vCPUs (Intel Xeon).", "Our DFT code, r²SCAN+rVV10 relaxation, 2 runs (18 atoms): 10 s (75 k-points, 2 steps) and 24 s (18 k-points, 7 steps) on 16 vCPUs (Intel Xeon).", "Our DFT code, r²SCAN+rVV10 single point with band energies, 4 runs (18 atoms, 18 k-points): from 8 s (bands at 12 k-points) to 24 s (bands at 30 k-points) on 16 vCPUs (Intel Xeon), summing to 55 s."]}}